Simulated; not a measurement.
{"formula": "MnS", "space_group": "Amm2", "property": "magnetocrystalline anisotropy and orbital moments", "method": {"name": "r²SCAN with spin–orbit coupling, in the projected form, by second variation, without the spins' canting", "program": "dft", "known_error": "On insulators with first-row d³ or high-spin d⁵ ions in our tests, it missed the measured anisotropy by up to 0.35 meV per magnetic atom. On eight of those in the DFT code, second variation missed by up to 0.13 meV, which was half of that crystal's measured value, and gave the wrong sign for one with a tiny anisotropy. r²SCAN has no unique form for spins that can tilt. On 60 random magnets with small cells, in the DFT code but with older PAW data and coarser k-meshes, the spin–orbit part in its multicollinear form, which we trust less, differed from the projected form's by a median of 21%, and had the other sign for 6."}, "notes": ["The anisotropy is for 0 K, and includes the dipolar energy. We haven't tested the orbital moments against measurements.", "The remaining notes are on the crystal's structure and ground state.", "The competing phase MnS in space group F-43m has its ions in tetrahedra, and isn't the usual form, which is rock salt.", "r²SCAN can choose the wrong magnetic order, or give one to a crystal that really has none."], "caution": "Some of these results are doubtful; see the notes after them.", "values": {"anisotropy_constant_MJ_per_m3": 0.18, "anisotropy_energy_meV_per_magnetic_atom": 0.048, "easy_axis": "a", "hard_axis": "b", "direction_is_clear_of_the_known_error": false, "orbital_moments_μB": {"spins along a": {"Mn1": 0.006, "Mn2": 0.006}, "spins along c": {"Mn1": 0.005, "Mn2": 0.006}}}, "structure": {"cell": {"a": 3.599, "b": 11.066, "c": 6.375}, "sites": [["Mn", "2a", 0, 0, 0], ["Mn", "4e", 0.5, 0.2079, 0.1141], ["S", "2b", 0.5, 0, 0.2449], ["S", "4d", 0, 0.191, 0.8377]], "relaxed_in": "r²SCAN", "starting_structure": "a calculated one from the Alexandria database"}, "ground_state": {"method": "r²SCAN", "program": "dft", "energy_above_hull_meV_per_atom": 140, "magnetic_order": "antiferromagnetic"}, "notes_on_the_results": {"notes": ["In the calculated order, spins are opposed in all of the Mn1–Mn2 pairs at 3.01 Å and in all of the Mn2–Mn2 pairs at 3.32 Å. An element's sites are numbered as they come in the structure. The real crystal's pattern can be another.", "Spin–orbit coupling is added to the collinear state by second variation. In r²SCAN the spin moments within atomic spheres are Mn1 ±3.97, Mn2 ±4.15 μB. Without spin–orbit coupling, and on a rough k-mesh, the gap is about 1.4 eV.", "The easiest direction comes out as a. Spins along c cost 0.048 meV per magnetic atom more, and along b, the hardest, 0.112. The barrier between the first two is K = 0.182 MJ/m³. K is less than semilocal functionals usually miss by in an insulator, so which direction is easier isn't settled.", "In meV per magnetic atom, the energy along c less that along a is made of −0.004 from spin–orbit coupling in second variation and +0.052 from the dipolar fields between the atoms (without a sample's shape). Half the change in each element's spin–orbit energy is Mn −0.003, S −0.002. That splits what two elements cause together equally between them, and would add up to the first part if second order were exact.", "Orbital moments are means over a site's atoms, projected on orthogonalised (Löwdin) atomic orbitals, in second variation, and positive where parallel to the atom's spin.", "The dipolar part is summed over the spin density of the run without spin–orbit coupling. It leaves out each atom's field on itself, taking an atom to be all the points that lie nearest to it. With touching spheres as the atoms, it would be +0.051 meV per magnetic atom, in place of +0.052.", "In its projected form, r²SCAN sees the spin density only along the direction that is being tested, so a tilt of the spins away from that direction has no exchange field. Symmetry lets the spins cant when they lie along some of these directions. The projected form leaves out the energy of that canting, which can exceed the whole anisotropy, and reverse its sign. Second variation in the multicollinear form, which includes canting but can also give an ion a false anisotropy, above all one of spin ½, would make the whole energy along c less that along a +0.051 meV per magnetic atom, in place of +0.048.", "The finest k-mesh has 256 points, with a smearing of 0.05 eV. The directions are compared by their free energies at that smearing. The PAW data and the cutoff, of 528 eV, are the defaults of the DFT code.", "The remaining notes are on the crystal's structure and ground state.", "The crystal lies 140 meV per atom above another structure of this formula, a measured one (COD 9008854) in space group F-43m.", "Another structure of this formula, a measured one (COD 9008675) in space group Fm-3m, lies 96 meV per atom below the crystal.", "In rougher runs, whose k-points may differ, another magnetic order lies only 0.7 meV per Mn above the one that is given, and has a gap in r²SCAN that is about 0.3 eV narrower.", "Without a U, the gap in r²SCAN of a compound with moments on an open d shell can be several times too narrow."]}, "run_times": {"this_property": ["r²SCAN single point (12 atoms, 32 k-points, spin-polarised): 9 s on 4 vCPUs (Intel Xeon).", "NumPy and SciPy, dipolar sum over the spin density: 4 s on 4 vCPUs (Intel Xeon).", "r²SCAN single point with force-theorem magnetic anisotropy, continued from the converged state, 3 runs (12 atoms, 32 k-points, spin-polarised): from 43 s to 2.4 min (256-point k-mesh for the non-self-consistent bands) on 4 vCPUs (Intel Xeon), summing to 4.8 min.", "Together these used 20 vCPU-minutes."]}}